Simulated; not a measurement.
{"formula": "MgZr2Ir5B2", "space_group": "P4/mbm", "property": "optical response and colour of a metal", "method": {"name": "r²SCAN", "program": "dft", "known_error": "In our tests on 21 metals, its reflectance near 633 nm missed the measured one by 4 percentage points in the median, but by 19 to 28 in copper, TiN and AuAl₂, and in an earlier test by 38 in VN."}, "notes": ["The spectrum is that of independent particles, without local fields or spin–orbit coupling. The free electrons' damping isn't calculated, but taken as 0.1 eV. The transitions between bands are smeared by 0.1 eV, and their lifetimes, which would smooth peaks and dips, are left out.", "A reflectance is a flat surface's at normal incidence, and the colour is that of its mirror reflection in daylight. They and ε are means over polarisations. The film is free-standing and has that mean ε, and the sunlight is AM1.5G. The sphere is far smaller than the wavelength, and a value for a range is a mean over photon energy.", "The lowest plasmon is taken as the first energy at which ε₁ rises through zero with an ε₂ under 2, or under 5 if that zero is sharp. The strongest peak of energy loss can lie far higher. Over 8 eV ε₁ often grazes zero, so the plasmon can be many eV wide, and another zero could have counted. Its energy hasn't been tested against measurement."], "caution": "Some of these results are doubtful; see the notes after them.", "values": {"unscreened_plasma_energy_of_free_electrons_eV": 3.39, "least_unscreened_plasma_energy_over_polarisations_eV": 0.92, "polarisation_of_plasmon_and_onset": "along c", "lowest_plasmon_eV": 22.08, "interband_onset_eV": null, "reflectance_percent": {"450 nm": 50, "550 nm": 54, "633 nm": 52, "650 nm": 52}, "permittivity_at_633_nm": {"ε1": 13, "ε2": 25}, "interband_ε2": {"0.5 eV": 20, "0.75 eV": 24, "1 eV": 18, "1.25 eV": 16, "1.5 eV": 20, "2 eV": 25, "3 eV": 17, "5 eV": 12}, "colour_CIELAB": {"L*": 78, "a*": -1, "b*": 3, "C*": 3}, "sunlight_absorbed_by_an_opaque_piece_percent": 47, "daylight_through_a_10_nm_film_percent": 18, "width_of_hyperbolic_range_eV": 0.43, "absorption_of_a_small_sphere_in_water_um2_per_um3": {"400 to 700 nm": 10, "700 to 1350 nm": 3.9}, "mean_interband_ε2_from_800_to_2500_nm": 20}, "structure": {"cell": {"a": 9.427, "c": 3.128}, "sites": [["Mg", "2a", 0, 0, 0], ["Zr", "4g", 0.1772, 0.6772, 0], ["Ir", "2c", 0, 0.5, 0.5], ["Ir", "8j", 0.0701, 0.2208, 0.5], ["B", "4g", 0.3774, 0.8774, 0]], "relaxed_in": "r²SCAN", "starting_structure": "a calculated one from the Alexandria database"}, "ground_state": {"method": "r²SCAN", "program": "dft", "energy_above_hull_meV_per_atom": 34, "magnetic_order": "none"}, "notes_on_the_results": {"notes": ["The free electrons' plasma energy is 3.39 eV (0.9 across c and 5.7 along c). The plasmon is given for light polarised along c, where the crystal conducts best. That polarisation's ε₁ first rises through zero at 1.37 eV, but with an ε₂ of 14 that is too damped to count as a plasmon. The lowest zero that is sharp, or has little loss, is the plasmon at 22.08 eV.", "Up to 8 eV, the mean ε₂ of the transitions between bands has local peaks of 24 at 0.7 eV and 25 at 2.1 eV. For light polarised along c, the ε₂ of the transitions between bands is already over 1 at 0.3 eV, the lowest energy that is looked at, so no onset is given. A clear window, in which it stays under 1 just above the plasmon, is looked for only where the plasmon lies under 5 eV.", "At 633 nm, depending on the polarisation, it reflects 55% across c and 47% along c, a contrast of 8 points.", "The absorption of a small sphere of it in water has no strong, clear peak between 0.5 and 5 eV, but rises to 37 μm² per μm³ by 5 eV. The sphere's plasmon needs ε₁ near −3.5 and a small ε₂.", "From 0.3 eV, the lowest energy that is looked at, to 0.73 eV the crystal is hyperbolic: ε₁ is negative for one polarisation and positive for another, and in both larger in size than ε₂. The loss matters least at 0.38 eV, where ε is 35 + 18i across c and −181 + 76i along c. Its upper end is set by the negative ε₁, and just beyond it ε is −37 + 37i along c.", "Its free electrons move almost only along one direction. Such a metal often opens a gap by a Peierls distortion, which needs a larger cell or less symmetry than the relaxation allows."]}, "run_times": {"this_property": ["r²SCAN single point with independent-particle optics (20 atoms, 224 k-points, 112-point k-mesh for the optics, 285 bands, k·p interpolation between the k-points): 5.1 min on 4 vCPUs (Intel Xeon)."]}}